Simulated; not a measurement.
{"material": "MgPd2", "space_group": "Pnma (62)", "method": "Plane-wave PAW DFT in our DFT code, on a perfect, fully ordered crystal, which may really be disordered, or stable only at another pressure or temperature. The main method, r²SCAN, relaxed it at 0 K within its space group, and searched its primitive cell for a lower electronic or magnetic state. Its Fermi surface is in r²SCAN, PBEsol, LAK (the meta-GGA of Lebeda, Aschebrock and Kümmel), HSE06 and r²SCAN with spin–orbit coupling, all from that structure and any moments, with no further search. Spin–orbit coupling is left out unless it's named. The interpolated bands were cut into sheets at a row of energies, for a thermal mean at 295 K, and Chambers's formula was summed over the electrons' semiclassical orbits on them, without magnetic breakdown. Except in any section on phonons, the scattering isn't calculated. Every state is assumed to have either the same mean free path λ or the same relaxation time, whose size then cancels from the weak-field Hall coefficient. In r²SCAN, PBEsol, LAK, HSE06 and r²SCAN with spin–orbit coupling the sheets are the program's coarser ones, since the run with the usual ones failed. The Hall tensors for assumed scattering in r²SCAN, PBEsol, LAK, HSE06 and r²SCAN with spin–orbit coupling, at 295 K, and any bands' parts of them, come instead from further runs, in which our own code summed the weak-field limit of Chambers's formula over the sheets' triangles, with no orbits. Those sheets were cut at the usual accuracy, though in r²SCAN, PBEsol, LAK, HSE06 and r²SCAN with spin–orbit coupling without the program's optional refinement.", "definitions": "The Hall tensor R is that of E = (R B) × J, and is negative for electrons. Its mean is a third of its trace. The Hall density is 1/|eR|, from that mean, and counts the carriers only for a single round pocket. ρλ is the resistivity times an equal path, and its mean is that of the mean conductivity. The Hall mobility is the size of the mean R over the mean resistivity, so in an anisotropic metal it mixes directions. It's left out where the anisotropy is extreme, or puts it above the mobility for every choice of axes. The ballistic conductance is per area of the named plane. x lies along a, y in the plane of a and b, and z at right angles to both.", "tests": "Our tests, as shares of a Hall tensor's largest component (or of 0.5e-10 m³/C, if that is more), for assumed scattering: in the main method, finer meshes and sheets moved about 4,000 metals' tensors at 0 K by a median 0.3%, about one in 100 by over 10%, and the worst by 56%. Our own sum over the triangles stands in for the orbits where the usual sheets failed, where ρλ differs over tenfold between directions, or where the tensors at 0 and 295 K lie very far apart. In PBEsol, VASP with BoltzTraP2 repeated 131 cells of up to 8 atoms within a median 2.5% for equal paths and 5% for equal times, though a tenth were over about 20% off, and the worst 73%. The finer settings moved the mean transverse magnetoresistance at 100 T nm by a median 0.3% of itself and up to 20%, where it's over 0.001%. HSE06's k-mesh is twice as coarse as the others', and neither it nor the phonons' meshes were tested.", "lab_check": "Our Hall coefficients missed their lab check, which was fixed beforehand for equal paths. In 15 nonmagnetic compounds at room temperature, two of them silicides and none an aluminide, the main method's differed from the measured ones by a median 59%, with one sign wrong, and 5 of 14 elements' signs were wrong too. For equal times the compounds' differed by 57%, with no sign wrong. With the phonons' own scattering they differed by 39%, with no sign wrong, in the 14 that gave a value. Most of the measurements are of films or were read off figures, and three doubtful ones were left out. Other studies of three of our worst misses, which we looked for only afterwards, differ from those used by up to tenfold and lie nearer to ours, so these figures may overstate our errors up to twofold.", "series": ["The Mg–Pd system: Hall coefficients", "Crystals in Pnma with 4+4 Pd and 4 X in the primitive cell: Hall coefficients"], "doubts": ["Some of these results are doubtful; see the notes after them."], "with_the_phonons'_scattering": "Its phonons weren't calculated, so its stability is unchecked too.", "Hall_coefficient_at_295_K_for_assumed_scattering_1e-10_m3_C": {"r²SCAN": {"equal_mean_free_paths": {"field along a": -5.64, "field along b": -2.0, "field along c": -2.05, "mean": -3.23}, "equal_relaxation_times": {"field along a": -4.71, "field along b": -3.13, "field along c": -2.53, "mean": -3.46}}, "PBEsol": {"equal_mean_free_paths": {"field along a": -5.85, "field along b": -2.06, "field along c": -1.92, "mean": -3.28}, "equal_relaxation_times": {"field along a": -4.8, "field along b": -3.32, "field along c": -2.41, "mean": -3.51}}, "LAK": {"equal_mean_free_paths": {"field along a": -5.28, "field along b": -2.06, "field along c": -2.14, "mean": -3.16}, "equal_relaxation_times": {"field along a": -4.38, "field along b": -2.93, "field along c": -2.44, "mean": -3.25}}, "HSE06": {"equal_mean_free_paths": {"field along a": -5.62, "field along b": -1.96, "field along c": -1.4, "mean": -3.0}, "equal_relaxation_times": {"field along a": -4.49, "field along b": -2.86, "field along c": -1.85, "mean": -3.07}}, "r²SCAN with spin–orbit coupling": {"equal_mean_free_paths": {"field along a": -5.83, "field along b": -2.09, "field along c": -2.1, "mean": -3.34}, "equal_relaxation_times": {"field along a": -4.74, "field along b": -3.18, "field along c": -2.5, "mean": -3.48}}}, "its_mean_for_equal_paths": {"sign": "All 5 methods with a value have it negative, though they share that assumption.", "range_across_methods_1e-10_m3_C": 0.34, "as_percent_of_their_mean_size": 11.0}, "from_that_mean": {"r²SCAN": {"sign": "as of electrons", "Hall_density_1e22_per_cm3": 1.93, "Hall_density_per_atom": 0.296, "Hall_mobility_for_each_nm_of_path_cm2_V_s": 1.77}, "PBEsol": {"sign": "as of electrons", "Hall_density_1e22_per_cm3": 1.9, "Hall_density_per_atom": 0.291, "Hall_mobility_for_each_nm_of_path_cm2_V_s": 1.78}, "LAK": {"sign": "as of electrons", "Hall_density_1e22_per_cm3": 1.97, "Hall_density_per_atom": 0.302, "Hall_mobility_for_each_nm_of_path_cm2_V_s": 1.79}, "HSE06": {"sign": "as of electrons", "Hall_density_1e22_per_cm3": 2.08, "Hall_density_per_atom": 0.319, "Hall_mobility_for_each_nm_of_path_cm2_V_s": 1.7}, "r²SCAN with spin–orbit coupling": {"sign": "as of electrons", "Hall_density_1e22_per_cm3": 1.87, "Hall_density_per_atom": 0.286, "Hall_mobility_for_each_nm_of_path_cm2_V_s": 1.81}}, "by_band_in_r²SCAN_for_equal_paths": {"about": "The bands near the Fermi level, upwards in energy, but for those with next to no part. Two that a screw axis sticks together on a face of the zone count as one.", "bands": [{"percent_of_the_conductivity": 39.6, "part_of_the_mean_Hall_coefficient_1e-10_m3_C": 3.19}, {"percent_of_the_conductivity": 60.4, "part_of_the_mean_Hall_coefficient_1e-10_m3_C": -6.41}]}, "magnetoresistance": {"about": "The rise of the resistivity in a field, in % and to no finer than 0.001, for equal paths. It depends only on the field times the path. A mean is over fields and currents along x, y and z. These values have no lab check.", "transverse_mean": {"r²SCAN": {"100 T nm": 2.5, "1000 T nm": 52.0}, "PBEsol": {"100 T nm": 2.4, "1000 T nm": 51.0}, "LAK": {"100 T nm": 2.7, "1000 T nm": 53.0}, "HSE06": {"100 T nm": 2.9, "1000 T nm": 55.0}, "r²SCAN with spin–orbit coupling": {"100 T nm": 3.0, "1000 T nm": 60.0}}, "longitudinal_mean": {"r²SCAN": {"100 T nm": 1.0, "1000 T nm": 15.0}, "PBEsol": {"100 T nm": 0.99, "1000 T nm": 14.0}, "LAK": {"100 T nm": 1.1, "1000 T nm": 15.0}, "HSE06": {"100 T nm": 1.2, "1000 T nm": 16.0}, "r²SCAN with spin–orbit coupling": {"100 T nm": 1.0, "1000 T nm": 14.0}}, "in_r²SCAN_at_100_T_nm": {"field along x": {"current along x": 0.87, "current along y": 1.8, "current along z": 2.5}, "field along y": {"current along x": 2.7, "current along y": 1.3, "current along z": 3.2}, "field along z": {"current along x": 2.2, "current along y": 2.5, "current along z": 1.0}}}, "Fermi_surface": {"r²SCAN": {"rho_lambda_1e-16_ohm_m2": {"along a": 14.5, "along b": 29.7, "along c": 16.1, "mean": 18.2}, "mean_speed_1e5_m_s": 8.08, "ballistic_conductance_1e15_S_m2": {"(001)": 0.433, "(100)": 0.461, "(010)": 0.287, "(110)": 0.373, "(101)": 0.464, "(011)": 0.328, "(111)": 0.399}}, "PBEsol": {"rho_lambda_1e-16_ohm_m2": {"along a": 14.5, "along b": 30.0, "along c": 16.3, "mean": 18.4}, "mean_speed_1e5_m_s": 7.22, "ballistic_conductance_1e15_S_m2": {"(001)": 0.426, "(100)": 0.46, "(010)": 0.288, "(110)": 0.37, "(101)": 0.464, "(011)": 0.326, "(111)": 0.396}}, "LAK": {"rho_lambda_1e-16_ohm_m2": {"along a": 14.2, "along b": 28.8, "along c": 15.6, "mean": 17.7}, "mean_speed_1e5_m_s": 8.61, "ballistic_conductance_1e15_S_m2": {"(001)": 0.448, "(100)": 0.473, "(010)": 0.289, "(110)": 0.385, "(101)": 0.477, "(011)": 0.337, "(111)": 0.412}}, "HSE06": {"rho_lambda_1e-16_ohm_m2": {"along a": 14.5, "along b": 29.4, "along c": 15.0, "mean": 17.7}, "mean_speed_1e5_m_s": 10.3, "ballistic_conductance_1e15_S_m2": {"(001)": 0.464, "(100)": 0.468, "(010)": 0.284, "(110)": 0.383, "(101)": 0.473, "(011)": 0.336, "(111)": 0.411}}, "r²SCAN with spin–orbit coupling": {"rho_lambda_1e-16_ohm_m2": {"along a": 14.6, "along b": 30.2, "along c": 16.3, "mean": 18.4}, "mean_speed_1e5_m_s": 7.88, "ballistic_conductance_1e15_S_m2": {"(001)": 0.427, "(100)": 0.457, "(010)": 0.283, "(110)": 0.369, "(101)": 0.461, "(011)": 0.324, "(111)": 0.395}}}, "at_0_K": {"Hall_coefficient_1e-10_m3_C": {"r²SCAN": {"equal_mean_free_paths": {"field along a": -5.93, "field along b": -2.0, "field along c": -1.89, "mean": -3.27}, "equal_relaxation_times": {"field along a": -4.74, "field along b": -3.13, "field along c": -2.46, "mean": -3.44}}}, "largest_change_of_a_component_with_finer_meshes_and_sheets_in_r²SCAN": {"equal_mean_free_paths": {"1e-10_m3_C": 0.011, "percent_of_the_largest_component": 0.2}, "equal_relaxation_times": {"1e-10_m3_C": 0.016, "percent_of_the_largest_component": 0.3}}}, "copper_calculated_likewise": {"Hall_coefficient_at_295_K_1e-10_m3_C": {"with_the_phonons'_scattering": {"r²SCAN": -0.399, "PBEsol": -0.389, "RPBE": -0.477}, "equal_mean_free_paths": {"r²SCAN": -0.357, "PBEsol": -0.358, "LAK": -0.35, "HSE06": -0.375}, "equal_relaxation_times": {"r²SCAN": -0.452, "PBEsol": -0.453, "LAK": -0.444, "HSE06": -0.472}}, "transverse_magnetoresistance_at_100_T_nm_percent": {"r²SCAN": 0.027, "PBEsol": 0.027, "LAK": 0.027, "HSE06": 0.028}}, "structure_in_r²SCAN": {"conventional_cell": {"lengths_A": [5.4711, 4.1415, 8.096], "angles_deg": [90.0, 90.0, 90.0]}, "primitive_vectors_A": [[5.4711, 0.0, 0.0], [0.0, 4.1415, 0.0], [0.0, 0.0, 8.096]], "fractional_sites": [["Mg", 0.1659, 0.25, 0.0978], ["Mg", 0.3341, 0.75, 0.5978], ["Mg", 0.8341, 0.75, 0.9022], ["Mg", 0.6659, 0.25, 0.4022], ["Pd", 0.0703, 0.25, 0.7641], ["Pd", 0.4297, 0.75, 0.2641], ["Pd", 0.9297, 0.75, 0.2359], ["Pd", 0.5703, 0.25, 0.7359], ["Pd", 0.1566, 0.25, 0.4271], ["Pd", 0.3434, 0.75, 0.9271], ["Pd", 0.8434, 0.75, 0.5729], ["Pd", 0.6566, 0.25, 0.0729]]}, "notes_on_the_results": {"doubts": ["In r²SCAN its ρλ differs 2-fold between directions, so a polycrystal's Hall coefficient can lie far from this mean."]}, "run_times": ["r²SCAN relaxation of the crystal, with a search for lower electronic states, in our DFT code (12 atoms): 221 s on 32 vCPUs (Intel Xeon).", "r²SCAN Fermi sheets at 295 K, with their orbits in a magnetic field, in our DFT code, in which at least one calculation stopped for want of memory: 85 s on 16 vCPUs (AMD EPYC).", "r²SCAN Fermi sheets at 295 K, with their orbits in a magnetic field, in our DFT code (12 atoms): 195 s on 16 vCPUs (Intel Xeon).", "r²SCAN Fermi sheets at 0 K, with their orbits in a magnetic field, in our DFT code, 2 runs (12 atoms): 92 to 126 s each on 16 vCPUs (AMD EPYC, Intel Xeon).", "PBEsol Fermi sheets at 295 K, with their orbits in a magnetic field, in our DFT code, in which at least one calculation stopped for want of memory: 82 s on 16 vCPUs (Intel Xeon).", "PBEsol Fermi sheets at 295 K, with their orbits in a magnetic field, in our DFT code (12 atoms): 79 s on 16 vCPUs (Intel Xeon).", "LAK Fermi sheets at 295 K, with their orbits in a magnetic field, in our DFT code, in which at least one calculation stopped for want of memory: 82 s on 16 vCPUs (AMD EPYC).", "LAK Fermi sheets at 295 K, with their orbits in a magnetic field, in our DFT code (12 atoms): 89 s on 16 vCPUs (Intel Xeon).", "HSE06 Fermi sheets at 295 K, with their orbits in a magnetic field, in our DFT code, in which at least one calculation stopped for want of memory: 159 s on 16 vCPUs (Intel Xeon).", "HSE06 Fermi sheets at 295 K, with their orbits in a magnetic field, in our DFT code (12 atoms): 218 s on 16 vCPUs (Intel Xeon).", "r²SCAN with spin–orbit coupling Fermi sheets at 295 K, with their orbits in a magnetic field, in our DFT code, in which at least one calculation stopped for want of memory: 421 s on 16 vCPUs (AMD EPYC 9755).", "r²SCAN with spin–orbit coupling Fermi sheets at 295 K, with their orbits in a magnetic field, in our DFT code (12 atoms): 116 s on 16 vCPUs (AMD EPYC).", "r²SCAN Fermi sheets at 295 K, for the sum over their triangles, in our DFT code (12 atoms): 106 s on 16 vCPUs (Intel Xeon).", "PBEsol Fermi sheets at 295 K, for the sum over their triangles, in our DFT code (12 atoms): 44 s on 16 vCPUs (AMD EPYC).", "LAK Fermi sheets at 295 K, for the sum over their triangles, in our DFT code (12 atoms): 59 s on 16 vCPUs (AMD EPYC).", "HSE06 Fermi sheets at 295 K, for the sum over their triangles, in our DFT code (12 atoms): 79 s on 16 vCPUs (AMD EPYC).", "r²SCAN with spin–orbit coupling Fermi sheets at 295 K, for the sum over their triangles, in our DFT code (12 atoms): 124 s on 16 vCPUs (AMD EPYC)."]}